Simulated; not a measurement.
{"formula": "Ca2LaPd2", "space_group": "P2_1/m", "property": "optical response and colour of a metal", "method": {"name": "r²SCAN", "program": "dft", "known_error": "In our tests on 21 metals, its reflectance near 633 nm missed the measured one by 4 percentage points in the median, but by 19 to 28 in copper, TiN and AuAl₂, and in an earlier test by 38 in VN."}, "notes": ["The spectrum is that of independent particles, without local fields or spin–orbit coupling. The free electrons' damping isn't calculated, but taken as 0.1 eV. The transitions between bands are smeared by 0.1 eV, and their lifetimes, which would smooth peaks and dips, are left out.", "A reflectance is a flat surface's at normal incidence, and the colour is that of its mirror reflection in daylight. They and ε are means over polarisations. The film is free-standing and has that mean ε, and the sunlight is AM1.5G. The sphere is far smaller than the wavelength, and a value for a range is a mean over photon energy. The dip is the lowest clear local minimum from 390 to 750 nm, and its place is only rough.", "r²SCAN misplaces the f levels of La, so the transitions from or to them are unreliable.", "The lowest plasmon is taken as the first energy at which ε₁ rises through zero with an ε₂ under 2, or under 5 if that zero is sharp. The strongest peak of energy loss can lie far higher. Over 8 eV ε₁ often grazes zero, so the plasmon can be many eV wide, and another zero could have counted. Its energy hasn't been tested against measurement."], "values": {"unscreened_plasma_energy_of_free_electrons_eV": 2.41, "least_unscreened_plasma_energy_over_polarisations_eV": 2.07, "polarisation_of_plasmon_and_onset": "in the direction in which the crystal conducts best", "lowest_plasmon_eV": 9.3, "interband_onset_eV": null, "reflectance_percent": {"450 nm": 38, "550 nm": 48, "633 nm": 53, "650 nm": 54}, "permittivity_at_633_nm": {"ε1": -3.9, "ε2": 11}, "dip_in_reflectance": {"wavelength_nm": 430, "reflectance_percent": 36}, "interband_ε2": {"0.5 eV": 61, "0.75 eV": 41, "1 eV": 28, "1.25 eV": 23, "1.5 eV": 19, "2 eV": 11, "3 eV": 7.7, "5 eV": 4.5}, "plasmonic_quality_−ε1/ε2_at_633_nm": 0.34, "colour_CIELAB": {"L*": 75, "a*": 0, "b*": 10, "C*": 10}, "sunlight_absorbed_by_an_opaque_piece_percent": 45, "daylight_through_a_10_nm_film_percent": 41, "width_of_hyperbolic_range_eV": 0.0, "absorption_of_a_small_sphere_in_water_um2_per_um3": {"400 to 700 nm": 27, "700 to 1350 nm": 7.2}, "mean_interband_ε2_from_800_to_2500_nm": 32}, "structure": {"cell": {"a": 5.774, "b": 4.506, "c": 10.972, "beta": 96.1}, "sites": [["Ca", "2e", 0.1132, 0.25, 0.3802], ["Ca", "2e", 0.2445, 0.25, 0.0354], ["La", "2e", 0.3959, 0.25, 0.7107], ["Pd", "2e", 0.6386, 0.25, 0.4722], ["Pd", "2e", 0.7593, 0.25, 0.1455]], "relaxed_in": "r²SCAN", "starting_structure": "a calculated one from the Alexandria database"}, "ground_state": {"method": "r²SCAN", "program": "dft", "energy_above_hull_meV_per_atom": 65, "magnetic_order": "none"}, "notes_on_the_results": {"notes": ["The free electrons' plasma energy is 2.41 eV (2.6 at 5° from a, 2.5 along b and 2.1 nearly perpendicular to the ab plane). The plasmon is given for light polarised in the direction in which the crystal conducts best. That polarisation's ε₁ first rises through zero at 2.77 eV, but with an ε₂ of 7.3 that is too damped to count as a plasmon. The lowest zero that is sharp, or has little loss, is the plasmon at 9.30 eV.", "For light polarised in the direction in which the crystal conducts best, the ε₂ of the transitions between bands is already over 1 at 0.3 eV, the lowest energy that is looked at, so no onset is given. A clear window, in which it stays under 1 just above the plasmon, is looked for only where the plasmon lies under 5 eV.", "At 633 nm, by axis, ε is −6.4 + 11i along b, −3.9 + 13i at 25° from c and −1.4 + 10i at 19° from a. Depending on the polarisation, the reflectance runs from 46 to 59%, a contrast of 13 points.", "The absorption of a small sphere of it in water has no strong, clear peak between 0.5 and 5 eV, but rises to 93 μm² per μm³ by 5 eV. The sphere's plasmon needs ε₁ near −3.5 and a small ε₂.", "From 0.38 eV to 1.44 eV, ε₁ is negative for one polarisation and positive for another, and that is the widest of several such stretches. But to count as hyperbolic it has to be larger in size than ε₂ in both, and no such range is 0.05 eV wide. Within that stretch it comes nearest at 0.98 eV, where ε is −9.0 + 25i nearly perpendicular to the bc plane and 3.9 + 28i at 3° from c."]}, "run_times": {"this_property": ["r²SCAN single point with independent-particle optics (10 atoms, 210 k-points, 105-point k-mesh for the optics, 210 bands, k·p interpolation between the k-points): 71 s on 16 vCPUs (Intel Xeon)."]}}